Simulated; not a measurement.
{"formula": "Cs5AsSe4F2", "space_group": "Amm2", "property": "relaxed structure and formation energy", "method": {"name": "r²SCAN+rVV10", "program": "dft"}, "notes": ["A learned potential took the relaxation's first steps, and DFT finished it. No distortion of lower symmetry was looked for, except any that an order of spins or orbitals brings, so the crystal may be unstable against one.", "The hull is built from a list of measured and predicted phases of these elements, in the same method. Most of those were relaxed by a learned potential and then loosely by DFT, which in a few left the potential's cell as it was.", "A label such as Cs1 counts that element's sites, in the structure's order.", "The formation energy is relative to bcc Cs, grey As, trigonal Se and F₂ molecules.", "Our list of phases has no other structure of this formula, so none was compared.", "The gap in r²SCAN+rVV10 is typically 20 to 30% too narrow, by our tests."], "values": {"formation_energy_eV_per_atom": -1.577, "energy_above_hull_meV_per_atom": 87, "cohesive_energy_eV_per_atom": 3.2, "band_gap_eV": 1.59, "gap_is_direct": true, "least_direct_gap_eV": 1.59, "density_g_per_cm3": 3.98, "volume_Å3_per_atom": 38.03, "magnetic_order": "none", "dimensions_of_bonding": 3, "is_polar": true, "nearest_neighbours_Å": {"As–Se": 2.31, "Cs–F": 2.82}, "neighbours": {"Cs1": "2 F at 2.82 Å (144° apart) and 2 Se at 3.53 Å [CsF₂Se₂, with angles of 98, 102 and 144°]", "Cs2": "2 F at 2.91 and 2.96 Å (89° apart) and 4 Se at 3.49 to 4.00 Å", "As": "4 Se (2 at 2.31 and 2 at 2.33 Å) [AsSe₄ tetrahedron]", "Se1": "1 As at 2.33 Å and 5 Cs (1 at 3.53, 2 at 3.76 and 2 at 4.00 Å)", "Se2": "1 As at 2.31 Å and 4 Cs (2 at 3.49 and 2 at 3.66 Å)", "F": "5 Cs (1 at 2.82, 2 at 2.91 and 2 at 2.96 Å)"}, "lowest_mixture_of_other_formulas": [{"formula": "Cs3AsSe4", "space_group": "Pnma", "share_of_atoms": 0.667, "formation_energy_eV_per_atom": -1.036, "structure_is_from": "the Materials Project"}, {"formula": "CsF", "space_group": "Fm-3m", "share_of_atoms": 0.333, "formation_energy_eV_per_atom": -2.919, "structure_is_from": "the Materials Project"}], "energy_above_that_mixture_meV_per_atom": 87}, "structure": {"cell": {"a": 9.119, "b": 12.535, "c": 7.984}, "sites": [["Cs", "2a", 0, 0, 0], ["Cs", "8f", 0.2207, 0.2029, 0.3727], ["As", "2b", 0.5, 0, 0.879], ["Se", "4c", 0.2921, 0, 0.7094], ["Se", "4e", 0.5, 0.1462, 0.0558], ["F", "4d", 0, 0.2136, 0.11]], "relaxed_in": "r²SCAN+rVV10", "before_relaxation": {"source": "a calculated one from the Alexandria database", "space_group": "Amm2", "cell": {"a": 9.275, "b": 13.149, "c": 8.118}, "sites": [["Cs", "2a", 0, 0, 0], ["Cs", "8f", 0.2241, 0.2054, 0.3817], ["As", "2b", 0.5, 0, 0.8793], ["Se", "4c", 0.2919, 0, 0.7122], ["Se", "4e", 0.5, 0.1414, 0.0567], ["F", "4d", 0, 0.2064, 0.1193]]}}, "notes_on_the_results": {"notes": ["No moments survive from a start with parallel spins.", "The band gap is direct, at the zone-boundary point k = (0, 1, 0). The valence bands are as high at the zone-boundary point k = (0.5, 1, 0), to within 0.01 eV. Here k is in the reciprocal axes of the conventional cell."], "on_the_method": {"known_error": "On compounds with a large volume per atom in our tests, it missed measured formation enthalpies by 0.06 eV per atom and volumes by 1.7% on average. Its competing phases and elements may have used any of our builds. Put on one zero, their energies agreed within 0.13 meV per atom in nine of ten, but about one magnetic run in fifty ended in another state."}}, "run_times": {"relaxation_and_ground_state": ["The learned potential PET-MAD, first guess at the structure, which DFT may not use (12 atoms): 10 s on 4 vCPUs (AMD EPYC).", "r²SCAN+rVV10 single point (12 atoms, 3×3×3 k-mesh, spin-polarised): 43 s on 4 vCPUs (Intel Xeon).", "r²SCAN+rVV10 relaxation, 2 runs (12 atoms): 12 s (3×3×3 k-mesh, 8 steps) and 13 s (96 k-points, 2 steps) on 16 vCPUs.", "r²SCAN+rVV10 single point with band energies (12 atoms, 3×3×3 k-mesh, bands at 33 k-points): 14 s on 16 vCPUs (Intel Xeon).", "r²SCAN+rVV10 single point with band energies (12 atoms, 3×3×3 k-mesh, bands at 8 k-points): 27 s on 4 vCPUs (Intel Xeon).", "Together these used 16 vCPU-minutes."]}}